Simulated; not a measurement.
{"formula": "Y2IrCu3Ge4", "space_group": "P-4m2", "property": "orbital make-up of the electronic states", "method": {"name": "r²SCAN, with Löwdin's projections of the states", "program": "our DFT code", "known_error": "In our tests on 61 crystals, our DFT code and VASP agreed within 0.05 eV on a centre and 1 point on a share nine times in ten, but another choice of orbitals often changes a share by 10 to 60% of itself, and typically moves a centre by 0.1 eV, or by 0.3 for an early metal's d and 0.7 for a metal's p."}, "notes": ["Our DFT code projects the states on free atoms' orbitals, made orthogonal by Löwdin's method, and our own script averages over energy, so counts and shares are approximate.", "A shell's centre is the mean energy of the middle 80% of its filled states, over all its element's atoms, and its marks are the means around their 10% and 90% points. Its count includes its share of the bonds, so a formally empty shell has one too.", "Energies are from the Fermi level, and states are counted down to −12 eV, or −17 for Y 4d, Ge 4s and Ge 4p. A shell may have gaps between its marks, so its centre is a mean and needn't be a level. Weight in a distant band can pull a mark far out, and the centre too.", "Densities of states are of both spins, and are converged to about 5%, except beside narrow peaks and in dips. Those at the Fermi level are averaged over about 0.1 eV, so beside a steep edge they take in its tail.", "The rest of the states lies in shells that aren't named, such as most elements' outer s, or in no orbital, as between the atoms. Most metals' empty p shells aren't projected on, so their neighbours' counts and shares take in part of that weight.", "The d shell of Y is wide enough to take in part of the neighbours' states, so its weight in the filled states and at the Fermi level can be too high.", "These states are calculated without spin–orbit coupling, which would split Ir 5d."], "structure": {"cell": {"a": 4.112, "c": 10.046}, "sites": [["Y", "2g", 0, 0.5, 0.2512], ["Ir", "1a", 0, 0, 0], ["Cu", "1b", 0.5, 0.5, 0], ["Cu", "2g", 0, 0.5, 0.6315], ["Ge", "1c", 0.5, 0.5, 0.5], ["Ge", "1d", 0, 0, 0.5], ["Ge", "2g", 0, 0.5, 0.8649]], "relaxed_in": "r²SCAN", "starting_structure": "a calculated one from the Alexandria database"}, "values": {"filled_shells": {"Y 4d": {"electrons_per_atom": 2.2, "centre_eV": -2.8, "lower_mark_eV": -8.3, "upper_mark_eV": -0.4}, "Ir 5d": {"electrons_per_atom": 8.1, "centre_eV": -3.08, "lower_mark_eV": -5.3, "upper_mark_eV": -0.9}, "Cu 3d": {"electrons_per_atom": 9.7, "centre_eV": -3.82, "lower_mark_eV": -4.9, "upper_mark_eV": -2.6}, "Ge 4s": {"electrons_per_atom": 1.4, "centre_eV": -9.23, "lower_mark_eV": -11.4, "upper_mark_eV": -3.2}, "Ge 4p": {"electrons_per_atom": 3.1, "centre_eV": -3.79, "lower_mark_eV": -6.9, "upper_mark_eV": -0.9}}, "states_at_the_fermi_level_per_eV_per_atom": 0.35, "mean_states_per_eV_per_atom_in_ranges_from_the_fermi_level": {"−1.5 to 0 eV": 0.43, "−0.3 to 0 eV": 0.41, "0 to 0.3 eV": 0.34, "0 to 1.5 eV": 0.31}, "shares_at_the_fermi_level_percent": {"Ge 4p": 30, "Y 4d": 29, "Ir 5d": 17, "Cu 3d": 9, "Ge 4s": 6, "the rest": 8}, "states_at_the_fermi_level_per_eV_per_atom_of_its_element": {"Y 4d": 0.5, "Ir 5d": 0.6, "Cu 3d": 0.11, "Ge 4s": 0.053, "Ge 4p": 0.26}}, "ground_state": {"method": "r²SCAN", "program": "our DFT code", "energy_above_hull_meV_per_atom": 75, "magnetic_order": "none"}, "notes_on_the_results": {"notes": ["Within 1.5 eV of the Fermi level the density of states, per eV and atom and averaged over about 0.1 eV, is highest (0.51) at −0.55 eV. Within 1.5 eV of the Fermi level it is lowest (0.18) at +1.10 eV."]}, "run_times": {"this_property": ["Our DFT code, r²SCAN single point with density of states (10 atoms, 324 k-points, 1,792-point k-mesh for the density of states): 27 s on 16 vCPUs (AMD EPYC)."]}}